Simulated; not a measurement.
{"material": "amorphous In₁₄Ga₈Te₇₃Se₅", "family": "selector and phase-change alloys", "design": {"base": "Te", "second": "Se", "second_percent": 5, "third": "In", "third_percent": 14, "fourth": "Ga", "fourth_percent": 8}, "nominal_atomic_percent": {"Ga": 8.0, "In": 14.0, "Se": 5.0, "Te": 73.0}, "method": "One cell of this glass, which learned potentials quenched from the melt and DFT then relaxed. One cell's values scatter about the glass's. The melts were cooled under a load, which was chosen to bring six trial glasses near their measured densities. So fast a quench leaves more disorder than a real glass has, and the composition may really crystallise or unmix. VASP then calculated the cells in r²SCAN+rVV10 at one k-point, without spin. A cell counts as relaxed if no force is over 0.15 eV/Å. A learned potential proposes how the ions follow a strain or a field, and directions in which it slides are pinned. That can leave one cell's modulus a fifth too high. The moduli are Voigt's averages, an upper bound. Neighbours are counted within 0.4 Å of the sum of their covalent radii but not across four-membered rings, and their means are over the atoms. The mean bond length averages each kind of bond's median. The formation energy is from the elements' crystals and molecules, whose runs had their own cutoff and k-meshes, with no correction. The electrons' responses are plain r²SCAN's. The spectrum is of independent electrons on a finer mesh, with the empty bands raised by HSE06's shift. Tauc's line is fitted where α is 100,000 to 400,000 per cm. The index is at 1550 nm, from that spectrum alone. The index leaves out the defects' absorption, below the Tauc gap or under 0.25 eV in r²SCAN. A nearly gapless cell's index can be a fifth from the others'.", "check_against_measurements": {"summary": "Against measurements on chalcogenide films and glasses, this method's mean error, and its root-mean-square error in a change, were: density 3% low and 4% (32 cases, and 1 with no value); Young's modulus 14% low and 20% (32 cases); index 7% high and 11% (18 cases); dielectric constant κ 4% high and 24% (8 cases, and 2 with no value); Tauc gap 22% low and 29% (27 cases). Over amorphous materials of all sorts, they were 1% high and 2% for 50 bond lengths, and 1% high and 13% for 53 coordination numbers. Between like materials the Tauc gap did no better than predicting no change. There were too few cases to judge dielectric constant κ. No formation energy or thermal conductivity was compared.", "properties": {"density": {"bar": "met", "least_change_taken_as_resolved": "10%"}, "Young's modulus": {"bar": "missed, with an error in a change of 20%, against a bar of 13% and 44% for predicting no change", "least_change_taken_as_resolved": "22%"}, "refractive index": {"bar": "missed, with an error in a change of 11%, against a bar of 3.5% and 22% for predicting no change", "least_change_taken_as_resolved": "13%"}, "mean bond length": {"bar": "missed, with an error in a change of 2.7% among films, against a bar of 2% and 22% for predicting no change", "least_change_taken_as_resolved": "4%"}, "mean coordination number": {"bar": "missed, with an error in a change of 13% (15% among films), against a bar of 10% and 69% for predicting no change", "least_change_taken_as_resolved": "17%"}}, "failed": {"Tauc gap, between like materials": "an error in a change of 29%, against a bar of 9% and 24% for predicting no change"}}, "atoms_in_the_cell": {"Ga": 8, "In": 14, "Se": 5, "Te": 73}, "density_g_per_cm3": 5.644, "youngs_modulus_gpa": 24.626, "mean_coordination": 2.92, "mean_bond_length_angstrom": 2.784, "formation_energy_ev_per_atom": -0.141, "bulk_modulus_gpa": 18.467, "shear_modulus_gpa": 9.636, "failures": [], "structure_from_the_learned_potential": {"cubic_cell_side_angstrom": 14.978, "positions_angstrom": {"Ga": [[6.008, 5.78, 8.904], [3.309, 2.918, 13.084], [11.603, 6.418, 14.215], [11.11, 3.228, 5.495], [10.575, 10.687, 4.164], [8.386, 2.975, 2.963], [1.049, 1.414, 1.14], [4.48, 13.789, 7.165]], "In": [[10.644, 10.191, 0.659], [4.003, 2.637, 7.58], [14.955, 1.186, 5.559], [7.891, 9.854, 7.437], [14.474, 4.201, 14.442], [10.44, 12.534, 8.09], [8.427, 7.132, 12.039], [3.005, 5.612, 0.734], [7.142, 9.703, 2.551], [12.346, 2.784, 1.845], [10.176, 10.446, 11.578], [4.866, 14.569, 10.427], [9.333, 5.608, 7.877], [14.695, 8.157, 1.169]], "Se": [[13.819, 1.533, 0.067], [8.857, 10.725, 13.831], [12.589, 5.34, 1.227], [0.851, 6.612, 14.294], [2.997, 0.323, 8.248]], "Te": [[0.665, 5.123, 6.825], [9.685, 4.863, 4.095], [4.913, 2.294, 11.084], [4.965, 4.241, 3.071], [1.314, 14.83, 3.314], [7.28, 12.406, 1.836], [6.631, 0.807, 14.633], [10.353, 0.696, 5.036], [3.988, 10.786, 4.73], [2.376, 3.285, 5.353], [13.913, 13.315, 2.663], [7.399, 2.613, 12.669], [6.549, 13.712, 12.735], [9.7, 13.561, 13.521], [2.923, 6.688, 6.925], [3.701, 7.842, 2.32], [3.752, 11.405, 8.001], [2.993, 0.76, 14.539], [3.262, 12.277, 10.634], [6.786, 14.473, 8.275], [12.599, 11.885, 11.433], [5.813, 8.413, 9.053], [1.106, 9.014, 8.602], [8.908, 11.994, 5.728], [13.486, 3.315, 4.361], [14.865, 6.752, 3.644], [1.473, 8.617, 4.922], [12.643, 4.988, 12.244], [2.49, 8.504, 10.957], [11.02, 0.924, 12.427], [5.796, 8.275, 0.564], [9.681, 8.573, 2.837], [0.937, 0.341, 11.981], [10.127, 1.153, 2.119], [0.281, 12.43, 0.341], [11.571, 4.006, 7.923], [6.81, 2.326, 7.48], [4.598, 12.643, 1.225], [6.228, 8.856, 11.748], [10.84, 7.881, 10.942], [0.94, 3.13, 11.917], [10.078, 3.221, 13.846], [4.501, 5.166, 13.494], [6.052, 8.917, 5.175], [6.839, 3.893, 1.114], [8.336, 11.627, 9.771], [6.871, 5.334, 6.489], [9.055, 6.286, 14.637], [10.998, 0.285, 8.206], [10.186, 8.227, 7.182], [13.037, 10.075, 4.697], [4.542, 1.494, 3.426], [14.918, 2.166, 8.266], [12.371, 12.843, 14.012], [0.648, 12.619, 6.398], [10.862, 12.473, 2.267], [12.711, 8.843, 14.303], [13.137, 13.882, 5.764], [1.171, 3.899, 1.915], [7.974, 4.901, 10.373], [3.562, 4.95, 9.248], [14.746, 11.918, 8.922], [2.076, 9.834, 13.592], [7.174, 0.963, 4.215], [14.0, 0.115, 9.832], [14.903, 6.719, 11.519], [12.371, 10.469, 8.349], [9.225, 1.082, 10.277], [12.476, 7.426, 5.144], [1.68, 10.23, 1.513], [5.055, 13.347, 4.69], [14.007, 7.147, 8.795], [4.382, 11.772, 13.538]]}}, "structure_relaxed_by_dft": {"cubic_cell_side_angstrom": 15.174, "positions_angstrom": {"Ga": [[5.945, 5.833, 9.024], [3.462, 2.868, 13.178], [11.769, 6.505, 14.459], [11.505, 3.216, 5.814], [10.675, 10.846, 4.185], [8.61, 3.156, 3.282], [1.095, 1.558, 1.159], [4.286, 13.82, 7.099]], "In": [[10.751, 10.323, 0.603], [3.06, 2.614, 8.297], [0.545, 1.228, 5.854], [7.979, 9.872, 7.435], [14.638, 4.302, 14.717], [10.48, 12.615, 8.137], [8.579, 7.206, 11.971], [3.101, 5.591, 0.575], [7.265, 9.807, 2.509], [12.544, 2.831, 2.071], [10.206, 10.571, 11.789], [5.205, 14.496, 10.73], [9.291, 5.451, 7.607], [14.975, 8.354, 1.005]], "Se": [[13.958, 1.617, 0.21], [8.864, 10.456, 14.006], [12.681, 5.409, 1.297], [0.905, 6.693, 14.4], [2.476, 0.088, 7.672]], "Te": [[0.633, 5.21, 6.611], [10.004, 4.945, 4.503], [4.748, 2.071, 10.919], [4.99, 4.225, 3.011], [1.522, 15.155, 3.283], [7.467, 12.533, 1.858], [6.75, 0.635, 14.495], [10.563, 0.735, 5.513], [4.101, 10.743, 4.686], [2.597, 3.481, 5.482], [14.369, 13.546, 2.786], [7.506, 2.662, 12.703], [7.116, 13.719, 12.679], [10.208, 14.327, 14.279], [2.832, 6.846, 7.052], [3.781, 7.869, 2.111], [3.736, 11.472, 8.146], [3.114, 0.864, 14.84], [3.161, 12.547, 10.671], [6.592, 14.551, 8.228], [12.483, 12.235, 11.392], [5.838, 8.48, 9.047], [1.096, 8.999, 8.683], [8.956, 12.09, 5.761], [13.805, 3.237, 4.56], [14.879, 7.004, 3.545], [1.494, 8.661, 4.857], [12.806, 5.069, 12.497], [2.366, 8.56, 11.118], [11.173, 1.039, 12.451], [5.924, 8.457, 0.454], [9.848, 8.696, 2.83], [0.974, 0.459, 12.164], [10.27, 1.22, 2.561], [0.346, 12.729, 0.355], [11.649, 4.088, 8.242], [6.571, 2.297, 7.486], [4.899, 13.014, 0.995], [6.353, 8.925, 11.718], [11.024, 8.051, 10.923], [1.013, 3.261, 12.277], [9.939, 3.532, 13.847], [4.735, 5.076, 13.627], [6.23, 8.934, 5.095], [7.091, 3.827, 1.3], [8.406, 11.663, 9.834], [6.638, 5.247, 6.566], [9.147, 6.345, 14.646], [11.168, 0.152, 8.448], [10.268, 8.156, 7.415], [13.027, 10.241, 5.237], [4.701, 1.469, 3.57], [0.004, 2.662, 8.538], [12.585, 12.97, 14.102], [0.611, 12.473, 6.44], [11.26, 12.539, 2.254], [12.842, 8.952, 14.42], [13.673, 14.254, 5.944], [1.189, 4.063, 1.934], [8.0, 4.948, 10.346], [3.426, 5.268, 9.528], [14.919, 12.012, 9.015], [2.289, 10.148, 13.75], [7.207, 1.328, 4.923], [14.318, 0.444, 10.058], [15.042, 6.842, 11.735], [12.486, 10.585, 8.577], [9.281, 1.043, 10.435], [12.471, 7.567, 5.25], [1.759, 10.456, 1.365], [5.054, 13.322, 4.68], [14.199, 7.127, 8.931], [4.665, 11.991, 13.589]]}}, "run_times": ["melt and quench on a learned NEP in LAMMPS, and an anneal on PET-MAD-S 1.6, 6 runs (100 atoms): 804 to 1,054 s each on 4 vCPUs (AMD EPYC).", "r²SCAN+rVV10 relaxation in VASP, 6 runs (100 atoms): 985 to 1,766 s each on 16 vCPUs (AMD EPYC).", "a step, with no result, 4 runs: 74 to 121 s each on 16 vCPUs (AMD EPYC, Intel Xeon).", "r²SCAN+rVV10 elastic constants in VASP, 6 runs (100 atoms): 941 to 1,513 s each on 16 vCPUs (AMD EPYC, Intel Xeon).", "HSE06 levels in VASP, 4 runs (100 atoms): 258 to 348 s each on 16 vCPUs (AMD EPYC).", "r²SCAN optical spectrum in VASP, 4 runs (100 atoms): 389 to 1,032 s each on 16 vCPUs (AMD EPYC, Intel Xeon)."]}